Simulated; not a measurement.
{"formula": "NiPd4Pt3", "space_group": "I4/mmm", "property": "relaxed structure and formation energy", "method": {"name": "r²SCAN", "program": "dft", "known_error": "On magnetic metals in our tests, it missed measured formation enthalpies by 0.08 eV per atom and volumes by 2% on average. Its competing phases and elements may have used any of our builds. Put on one zero, their energies agreed within 0.13 meV per atom in nine of ten, but about one magnetic run in fifty ended in another state."}, "notes": ["A learned potential took the relaxation's first steps, and DFT finished it. No distortion of lower symmetry was looked for, except any that an order of spins or orbitals brings, so the crystal may be unstable against one.", "The values with spin–orbit coupling rest on a further run, with no atom moved and the spins started along c. All the others leave it out.", "The hull is built from a list of measured and predicted phases of these elements, in the same method. Most of those were relaxed by a learned potential and then loosely by DFT, which in a few left the potential's cell as it was.", "In our tests the cohesive energies of 22 transition metals missed by 0.4 eV per atom on average, and a compound carries its elements' errors in proportion.", "The states at the Fermi level are averaged over about 0.1 eV.", "A label such as Pt1 counts that element's sites, in the structure's order.", "The formation energy is relative to ferromagnetic fcc Ni, fcc Pd (ferromagnetic in r²SCAN, unlike the real metal; the moments lower that metal by about 10 meV per Pd atom) and fcc Pt.", "Our list of phases has no other structure of this formula, so none was compared.", "r²SCAN can give a metal moments that are too large, or that the real one lacks, and can choose the wrong order."], "caution": "Some of these results are doubtful; see the notes after them.", "structure": {"cell": {"a": 3.876, "c": 15.6}, "sites": [["Ni", "2a", 0, 0, 0], ["Pd", "8g", 0, 0.5, 0.1207], ["Pt", "2b", 0, 0, 0.5], ["Pt", "4e", 0, 0, 0.252]], "relaxed_in": "r²SCAN", "before_relaxation": {"source": "a calculated one from the Alexandria database", "space_group": "I4/mmm", "cell": {"a": 3.917, "c": 15.684}, "sites": [["Ni", "2a", 0, 0, 0], ["Pd", "8g", 0, 0.5, 0.1209], ["Pt", "2b", 0, 0, 0.5], ["Pt", "4e", 0, 0, 0.2511]]}}, "values": {"formation_energy_eV_per_atom": -0.038, "energy_above_hull_meV_per_atom": 35, "cohesive_energy_eV_per_atom": 4.8, "band_gap_eV": 0.0, "states_at_fermi_level_per_eV_per_atom": 1.12, "unenhanced_sommerfeld_coefficient_mJ_per_K2_per_mol_of_atoms": 2.64, "density_g_per_cm3": 15.16, "volume_Å3_per_atom": 14.65, "magnetic_order": "ferromagnetic", "kind_of_order_is_decided_in_this_method": false, "net_moment_μB_per_formula_unit": 2.74, "formation_energy_with_spin_orbit_eV_per_atom": -0.039, "band_gap_with_spin_orbit_eV": 0.0, "states_at_fermi_level_with_spin_orbit_per_eV_per_atom": 1.11, "dimensions_of_bonding": 3, "is_polar": false, "nearest_neighbours_Å": {"Ni–Pd": 2.7, "Pd–Pt": 2.7, "Pt–Pt": 2.74}, "neighbours": {"Ni": "8 Pd at 2.70 Å and 4 Pt at 2.74 Å [cuboctahedron]", "Pd": "2 Ni at 2.70 Å, 6 Pt (2 at 2.70, 2 at 2.77 and 2 at 2.82 Å) and 4 Pd at 2.74 Å [cuboctahedron]", "Pt1": "8 Pd at 2.70 Å and 4 Ni at 2.74 Å [cuboctahedron]", "Pt2": "4 Pt at 2.74 Å and 8 Pd (4 at 2.77 and 4 at 2.82 Å) [cuboctahedron]"}, "shortest_distances_of_other_pairs_Å": {"Ni–Ni": 3.88}, "lowest_mixture_of_other_formulas": [{"formula": "Pd3Pt", "space_group": "Cmmm", "share_of_atoms": 0.5, "formation_energy_eV_per_atom": -0.026, "structure_is_by_analogy": true}, {"formula": "NiPdPt2", "space_group": "P4/mmm", "share_of_atoms": 0.5, "formation_energy_eV_per_atom": -0.12, "structure_is_from": "Alexandria"}], "energy_above_that_mixture_meV_per_atom": 35}, "notes_on_the_results": {"notes": ["The magnetic order is undecided, since an order that lay near or below parallel spins in rougher runs has no final run on this structure.", "A distortion to a lower symmetry strains the crystal by up to 0.4% and shifts atoms by up to 0.02 Å, which is averaged out in the structure that is given."]}, "run_times": {"relaxation_and_ground_state": ["The learned potential PET-OMat, first guess at the structure, which DFT may not use (8 atoms): 8 s on 4 vCPUs (AMD EPYC).", "r²SCAN single point, 8 runs (8 atoms): from 11 s (72 k-points, spin-polarised) to 45 s (800 k-points, spin-polarised) on 4 vCPUs (AMD EPYC), summing to 3.0 min.", "r²SCAN single point, 9 runs (spin-polarised): from 20 s (16 atoms, 200 k-points, light settings) to 3.2 min (32 atoms, 200 k-points) on 16 vCPUs (AMD EPYC), summing to 11 min.", "r²SCAN relaxation, 4 runs (spin-polarised): from 12 s (8 atoms, 400 k-points, 5 steps) to 6.4 min (32 atoms, 96 k-points, 8 steps) on 16 vCPUs (AMD EPYC), summing to 15 min.", "r²SCAN single point, 2 runs (16 atoms, 196 k-points, spin-polarised, light settings): 82 to 96 s each on 4 vCPUs (AMD EPYC).", "r²SCAN single point with band energies (8 atoms, 756 k-points, bands at 477 k-points, spin-polarised): 48 s on 16 vCPUs (AMD EPYC).", "r²SCAN single point with density of states (8 atoms, 192 k-points, 1,536-point k-mesh for the density of states, spin-polarised): 25 s on 16 vCPUs (AMD EPYC).", "r²SCAN+SOC single point with density of states (8 atoms, 192 k-points, 1,536-point k-mesh for the density of states): 86 s on 16 vCPUs (AMD EPYC).", "Together these used 8.1 vCPU-hours."]}}